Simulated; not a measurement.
{"formula": "HfZrO4", "space_group": "Cmmm", "property": "point defect", "of": {"defect": "Ta on Zr's site"}, "method": {"name": "HSE06 supercell at one k-point, with the atoms relaxed from where r²SCAN left them after a search in PBEsol, and corrected for its size, with r²SCAN's changes of energy in a larger supercell of 144 atoms", "program": "VASP 6.6.1, with our DFT code for the band gap and the permittivities, and pydefect 0.10.1 for the correction", "known_error": "Twenty donors' levels were 0.13 eV from measured ones on average, but the eight deeper than 0.1 eV were 0.3 off and the worst 1.2; those tests had no larger supercell and no relaxation in the hybrid. This method failed a later check on impurities of many sorts, though it would have passed without the cases in Ge. It missed 11 of 52 measured levels, and we allowed at most a fifth. With each missed one put at a band edge, it was off by 17% of the gap on average, and a guess of mid-gap by 24%. That leaves out 54 more, which it hadn't settled or hadn't been run for. Of the 33 in hosts other than Ge it missed 2, and was off by 9%, against that guess's 24%."}, "notes": ["Charges from +1 to −3 were calculated, in a supercell of 72 atoms whose images lie 9.7 Å apart. There, at one mean-value k-point, away from Γ, VASP relaxed 26 defect structures with PBEsol, and then, with r²SCAN, the best at each charge that the defect held. A relaxation stops, often at its first step in the second functional, once it is predicted to gain under 4 meV more in the first or 8 meV in the second, and that gain is counted. One that runs out of steps may have up to 50 meV left. The size correction (after Kumagai and Oba) uses a static permittivity of 27 to 32 by axis.", "Each charge's spin was chosen at a k-point that splits degenerate levels, and in PBEsol unless another came close there, so a higher one may be the true one. Only the nearest neighbours are listed, so longer bonds may be left out.", "Spin–orbit coupling is left out, though it is strong in the 5d shell of Ta, so any level or spin that involves that shell is less sure.", "The remaining notes are on the crystal's structure and ground state.", "The gap in r²SCAN is typically 20 to 30% too narrow, by our tests."], "caution": "Some of these results are doubtful; see the notes after them.", "structure": {"cell": {"a": 6.856, "b": 6.871, "c": 3.238}, "sites": [["Hf", "2a", 0, 0, 0], ["Zr", "2c", 0.5, 0, 0.5], ["O", "4g", 0.3043, 0, 0], ["O", "4j", 0, 0.1935, 0.5]], "relaxed_in": "r²SCAN", "starting_structure": "a calculated one from the Materials Project"}, "values": {"host_band_gap_eV": 5.31, "stable_charges": null, "transition_levels": [{"charges": "+1/0", "above_valence_band_eV": 4.42, "below_conduction_band_eV": 0.89}, {"charges": "0/-2", "above_valence_band_eV": null, "below_conduction_band_eV": null}, {"charges": "-2/-3", "above_valence_band_eV": null, "below_conduction_band_eV": null}], "capture_of_a_carrier": {"charge_before": 0, "captures": "hole", "zero_phonon_line_eV": 4.42, "relaxation_energy_eV": 1.17, "mean_phonon_energy_meV": 81, "huang_rhys_factor": 14.4, "classical_barrier_to_nonradiative_capture_eV": 2.25, "emission_peak_if_radiative_eV": 3.24, "emission_width_at_300_K_eV": 0.76}}, "ground_state": {"method": "r²SCAN", "program": "our DFT code", "energy_above_hull_meV_per_atom": 52, "magnetic_order": "none"}, "notes_on_the_results": {"notes": ["VASP then relaxed the perfect cell and five of the defect's structures in HSE06, on the same lattice. The perfect cell's atoms moved by up to 0.01 Å, which gained 0.01 eV, and the defect's structures were given the same moves beforehand. The valence-band top is the perfect cell's highest level, moved by r²SCAN's step from its k-point to the true top. The gap of 5.31 eV is HSE06's by our DFT code on r²SCAN's structure, plus the 0.01 eV by which relaxing widened it at the cell's k-point. These values leave out spin–orbit coupling, which hardly changes the ground state's gap.", "The study in r²SCAN has these doubts. At a charge of −2, but for the move of the conduction-band bottom to HSE06's, electrons are bound hardly more deeply than in the perfect crystal, if at all, and may lie on the host. So that charge isn't counted. Whether a charge more negative than 0 is stable isn't known, since that turns on an energy that this method can't give. The hybrid started only from its structures, so a level beside a charge of −2 isn't settled here either.", "With r²SCAN, VASP also relaxed the states that are stable or nearly so in a larger supercell, of 144 atoms whose images lie 13.7 Å apart, and corrected them likewise. That changed their energies by 0.00 eV at +1, −0.05 eV at 0, −0.04 eV at −1, −0.18 eV at −2 and −0.26 eV at −3. HSE06 wasn't run in that cell, and its energies at those charges are given the same changes.", "As the Fermi level rises through the gap, the defect's charge seems to go from +1 to 0, then −2, then −3. (+1/0) lies 4.42 eV above the valence-band top and 0.89 eV below the conduction-band bottom. (0/−2) isn't settled, and came out 5.02 eV above the valence-band top and 0.29 eV below the conduction-band bottom. It takes more than one electron at once, but there the charge −1 lies 0.08 eV higher, so near that a negative U isn't shown. (−2/−3) isn't settled, and came out 5.23 eV above the valence-band top and 0.08 eV below the conduction-band bottom.", "Counting from the valence-band top, the study from r²SCAN's energies, in HSE06's gap of 5.30 eV on r²SCAN's structure, has (+1/0) at 4.43 eV; (0/−2) at 4.88 eV; (−2/−3) at 5.11 eV. Not all of that study's levels are settled.", "At a charge of +1, it has 6 O at 1.99 to 2.03 Å, where Zr had 6 O at 2.10 Å. At a charge of 0, with one unpaired electron and 81% of the atoms' spin on one Ta, it has 6 O at 2.03 to 2.10 Å, where Zr had 6 O at 2.10 Å. At a charge of −2, with one unpaired electron and 59% of the atoms' spin on one Ta, it has 6 O at 2.00 to 2.23 Å, where Zr had 6 O at 2.10 Å. At a charge of −3, it has 6 O at 2.00 to 2.30 Å, where Zr had 6 O at 2.10 Å, and lies 0.3 Å off the site.", "The defect's own relaxation in HSE06 gained 0.01 eV at +1, 0.01 eV at 0, 0.04 eV at −1, 0.03 eV at −2 and 0.08 eV at −3.", "At a charge of 0 the defect can capture a hole from the valence-band top, which frees 4.42 eV. The atoms then move, by 1.3 amu^½ Å in mass-weighted distance, and give 1.17 eV to phonons, so the emission peaks at 3.24 eV. Of that relaxation, 0.41 eV is the correction for the cell's size, mostly for the ions' polarisation beyond it. The motion and its forces are only those within the cell. By the forces that set off that motion, the phonons' mean energy is 81 meV, and so the Huang–Rhys factor is 14. That makes the band 0.73 eV wide at half its height in the cold, and 0.76 eV at 300 K. The two states' parabolas cross 2.2 eV up, which is the classical barrier to capture without light. Any error in HSE06's gap passes into these energies. Stiff modes rule the phonons' mean energy, so the Huang–Rhys factor is a lower bound. This isn't the light of a transition within Ta's own d or f shells, which wasn't calculated. In our one test, HSE06 put the emission of C in GaN 0.6 eV too low.", "Where Ta has a partly filled d or f shell, its levels are less sure, since its starting structures and spins come from semilocal functionals, and a hybrid too can misplace such a shell. That near the conduction-band bottom, and at so high a charge, (0/−2) and (−2/−3) may not lie in the gap at all, given the error of the correction for the cell's size.", "HSE06 often makes so wide a gap too narrow, by a few tenths of an eV or, in the widest, by over 2 eV, so levels may lie further from one edge or both than is given, and one just inside the true gap may be missed.", "This defect has no settled list of stable charges in HSE06 or DD-RSH-CAM, so the functionals aren't compared on those, or on whether it has donor or acceptor levels. The one level that can be compared is (+1/0): r²SCAN, HSE06 and DD-RSH-CAM put it 84%, 83% and 78% of the way up their gaps, and differ by 6% of the gap. Levels that aren't settled in HSE06 or DD-RSH-CAM are left out of this comparison, and the functionals may differ more on those. These results aren't independent: each hybrid starts from r²SCAN's structures and spins and tries no other charge, and r²SCAN takes HSE06's band edges.", "Across a series of dopants on Zr's site in this crystal, r²SCAN, HSE06 and DD-RSH-CAM agree on the trend of the levels that all three give as values. Among 10 dopants, 11 pairs of those levels have the same charges and lie at least 5% of the gap apart in some functional, and all three put 11 of these pairs in the same order. That leaves out any level that one of them doesn't settle, on which they may agree less. On whether a dopant can turn positive, negative, both or neither anywhere in the gap, they agree for 6 of the 8 whose stable charges all three give.", "The remaining notes are on the crystal's structure and ground state.", "Another structure of this formula, one from the Materials Project in space group I4_1md, lies 15 meV per atom below the crystal."]}, "run_times": {"this_property": ["Our DFT code, r²SCAN single point (6 atoms, 128 k-points): 6 s on 4 vCPUs (AMD EPYC).", "Our DFT code, HSE06 single point (6 atoms, 64 k-points): 6 s on 16 vCPUs (AMD EPYC).", "Our DFT code, r²SCAN single point with band energies (6 atoms, 216 k-points, bands at 4 k-points): 4 s on 4 vCPUs (AMD EPYC).", "Our DFT code, r²SCAN DFPT Γ-point phonons, permittivity and Born charges with their ground state (6 atoms, 128 k-points, further k-points of its own for the field's response): 28 s on 4 vCPUs (AMD EPYC).", "pydefect, finite-size charge corrections, 37 runs: 2 to 4 s each on 4 vCPUs, summing to 1.7 min.", "Its runs, timed or not, include those on the perfect crystal, and the semilocal search for the defect's structures."]}}